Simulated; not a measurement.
{"formula": "Ta2NbSb", "space_group": "P4_2/mmc", "property": "optical response and colour of a metal", "method": {"name": "r²SCAN", "program": "dft", "known_error": "In our tests on 21 metals, its reflectance near 633 nm missed the measured one by 4 percentage points in the median, but by 19 to 28 in copper, TiN and AuAl₂, and in an earlier test by 38 in VN."}, "notes": ["The spectrum is that of independent particles, without local fields or spin–orbit coupling. The free electrons' damping isn't calculated, but taken as 0.1 eV. The transitions between bands are smeared by 0.1 eV, and their lifetimes, which would smooth peaks and dips, are left out.", "A reflectance is a flat surface's at normal incidence, and the colour is that of its mirror reflection in daylight. They and ε are means over polarisations. The film is free-standing and has that mean ε, and the sunlight is AM1.5G. The sphere is far smaller than the wavelength, and a value for a range is a mean over photon energy. The dip is the lowest clear local minimum from 390 to 750 nm, and its place is only rough.", "The lowest plasmon is taken as the first energy at which ε₁ rises through zero with an ε₂ under 2, or under 5 if that zero is sharp. The strongest peak of energy loss can lie far higher. Over 8 eV ε₁ often grazes zero, so the plasmon can be many eV wide, and another zero could have counted. Its energy hasn't been tested against measurement."], "values": {"unscreened_plasma_energy_of_free_electrons_eV": 2.55, "polarisation_of_plasmon_and_onset": "none, as they are those of the mean ε", "lowest_plasmon_eV": 20.51, "interband_onset_eV": null, "reflectance_percent": {"450 nm": 57, "550 nm": 54, "633 nm": 54, "650 nm": 55}, "permittivity_at_633_nm": {"ε1": 5.8, "ε2": 25}, "dip_in_reflectance": {"wavelength_nm": 580, "reflectance_percent": 53}, "interband_ε2": {"0.5 eV": 81, "0.75 eV": 55, "1 eV": 39, "1.25 eV": 32, "1.5 eV": 32, "2 eV": 24, "3 eV": 21, "5 eV": 12}, "colour_CIELAB": {"L*": 79, "a*": 0, "b*": -2, "C*": 2}, "sunlight_absorbed_by_an_opaque_piece_percent": 42, "daylight_through_a_10_nm_film_percent": 17, "width_of_hyperbolic_range_eV": 0.0, "absorption_of_a_small_sphere_in_water_um2_per_um3": {"400 to 700 nm": 9.7, "700 to 1350 nm": 3.8}, "mean_interband_ε2_from_800_to_2500_nm": 44}, "structure": {"cell": {"a": 5.283, "c": 5.253}, "sites": [["Ta", "4j", 0.2493, 0, 0], ["Nb", "2f", 0.5, 0.5, 0.25], ["Sb", "2c", 0, 0.5, 0]], "relaxed_in": "r²SCAN", "starting_structure": "a calculated one from the Open Quantum Materials Database"}, "ground_state": {"method": "r²SCAN", "program": "dft", "energy_above_hull_meV_per_atom": 1, "magnetic_order": "none"}, "notes_on_the_results": {"notes": ["The free electrons' plasma energy is 2.55 eV (2.5 across c and 2.6 along c). The mean ε₁ first rises through zero at 0.52 eV, but with an ε₂ of 82 that is too damped to count as a plasmon. The lowest zero that is sharp, or has little loss, is the plasmon at 20.51 eV.", "The mean ε₂ of the transitions between bands is already over 1 at 0.3 eV, the lowest energy that is looked at, so no onset is given. A clear window, in which it stays under 1 just above the plasmon, is looked for only where the plasmon lies under 5 eV.", "The absorption of a small sphere of it in water has no strong, clear peak between 0.5 and 5 eV, but rises to 44 μm² per μm³ by 5 eV. The sphere's plasmon needs ε₁ near −3.5 and a small ε₂.", "From 0.33 eV to 0.88 eV, ε₁ is negative for one polarisation and positive for another, and that is the widest of several such stretches. But to count as hyperbolic it has to be larger in size than ε₂ in both, and no such range is 0.05 eV wide. Within that stretch it comes nearest at 0.56 eV, where ε is 5.2 + 77i across c and −8.1 + 78i along c."]}, "run_times": {"this_property": ["r²SCAN single point with independent-particle optics (8 atoms, 392 k-points, 196-point k-mesh for the optics, 130 bands, k·p interpolation between the k-points): 75 s on 4 vCPUs (AMD EPYC)."]}}